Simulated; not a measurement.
{"step": "H in the O vacancy → the vacancy + H on a nearby anion, in a cell of charge +1", "site": "a vacancy of O", "place": "4.5 Å into the amorphous HfO₂ from interface 2, the first interface of SiO₂ with HfO₂", "stack": "HfO₂/SiO₂ on Si(001)", "series": ["the reactions of one O vacancy (at O270, a vacancy of O) in a stack of HfO₂/SiO₂ on Si(001), by the reagent", "the step H in the O vacancy → the vacancy + H on a nearby anion, in a cell of charge +1, at the O vacancy of amorphous HfO₂ in a stack of HfO₂/SiO₂ on Si(001), by its depth at interface 2, the first interface of SiO₂ with HfO₂", "H in the O vacancy → the vacancy + H on a nearby anion, in a cell of charge +1, at the vacancy that O270 leaves in a stack of HfO₂/SiO₂ on Si(001), and in stacks of the same bonding, by the high-κ layer's share of Zr"], "model": "The clean cell has 289 atoms and is 10.9 × 10.9 Å in the plane. It repeats 16 Å of Si, 6 Å of amorphous SiO₂, 10 Å of amorphous HfO₂ and 6 Å of amorphous SiO₂, with no vacuum. The cell is a periodic stack of 16 Å of Si(001), at its own r²SCAN lattice in the plane, and 10 Å of amorphous HfO₂, of about 9.5 g/cm³, with 6 Å of amorphous SiO₂ between them on each side. The channel's two faces have 24 Si–O and 4 Si–H bonds, and 2 Si–Si between their own atoms. The film has just enough oxygen to close every shell. The learned potentials NEP89 and PET-MAD melted the film and cooled it over about 160 ps, with restraints that kept the faces' chosen bonds, the layers and a small dipole, and kept it from crystallising. It was chosen from several such quenches for a clean gap and a weak field in the channel, in r²SCAN. r²SCAN made and undid 24 defects in it, to let it settle, and relaxed its atoms and its period. A real interface has many local structures, and this is only one model.", "method": "Plane-wave PAW DFT in our DFT code, with waves that fade out about a cutoff of 510 eV and end at 561, the one k-point (¼, ¼, ¼) and 0.01 eV of Gaussian smearing. A model of springs sketched routes for this step, with its possible partners and the sides from which they meet. A learned potential followed those, and proposed 4 routes. The meta-GGA r²SCAN took a single point at each one's top, and relaxed the ends of each, with all atoms free in a fixed lattice. It ran a climbing-image nudged elastic band of five inner images on 2 of them, and the one with about the lowest top is given, with a preference for the named bonds and for low ends. That path dipped under an end, so it was run again from the dip. The screened hybrid HSE06 then relaxed that route's ends and band again. The values in the double range-separated hybrid HISS are single points on HSE06's structures. A charge's periodic images are removed by this study's own solution of Komsa and Pasquarello's model for layered dielectrics. A band edge is the bulk's in the same functional, lined up by the potential in its layer. Every functional's start, top and end were solved with a search for lower electronic states. This is one step at one site of one model, and another mechanism can be lower. The energies have no vibrations, tunnelling or temperature.", "known_errors": "Against 10 measured activation energies of H₂'s reaction with dangling bonds and of the H's loss, with zero-point terms, HSE06 was 0.35 eV off on average (16% of their size). That missed our marks, but beat predicting no change between like cases. The others' mean misses were: HISS 0.36 eV (17%), r²SCAN 0.39 eV (18%). At the Si and Ge of a channel, its barriers counted from H₂ in the gas were on average 0.33 eV too low (21%), and its energies to free an H atom 0.48 eV too high (18%). Some of the measured barriers count from H₂ dissolved in the oxide, which could move that first error by 0.1 eV (6%) either way. Those are all in Si, SiGe, SiC or SiO₂, and no other material's, passivant's or step's energy was checked. In 162 cases drawn at random, a wider search from another seed found a top over 0.1 eV lower in r²SCAN for 11, by up to 1.05 eV (65% of its barrier). In 124 cases, VASP's r²SCAN barrier on the same structures differed by 0.01 eV on average (0.9%).", "conventions": "The reaction energy is the end's less the start's. Each is this route's own local minimum, with the reactants or the products side by side, and their lowest form can lie well under it. Atoms keep their numbers in the clean stack, but for added ones and the site's own H, which follow those, and z runs across the layers. Each near atom is given in one periodic image, so a bond may cross the cell's edge. An IAO charge is an atom's charge in our DFT code's intrinsic atomic orbitals. This thin cell's gap is wider than the bulk's, so it can hold a carrier on atoms that it would leave in a thick layer.", "bonds_in_HSE06": {"broken": ["Hf123–H290", "Hf174–H290", "Hf268–H290"], "formed": ["O125–H290"]}, "barrier_eV": {"HSE06": 1.97, "HISS": 2.18, "r²SCAN": 1.99}, "reverse_barrier_eV": {"HSE06": 0.59, "HISS": 0.7, "r²SCAN": 0.53}, "reaction_energy_eV": {"HSE06": 1.39, "HISS": 1.48, "r²SCAN": 1.46}, "agreement_of_the_functionals": {"spread_of_the_barrier": "0.21 eV, or 11% of HSE06's barrier", "all_give_the_reaction_energy_one_sign": true}, "paths": {"HSE06": {"distance_along_it_angstrom": [0.0, 0.69, 0.91, 1.37, 2.16, 2.67, 2.72], "uncorrected_energy_eV": [0.0, 0.5, 1.0, 1.95, 1.43, 1.35, 1.35], "lengths_angstrom": {"Hf123–H290": [2.14, 2.45, 2.6, 2.92, 3.4, 3.7, 3.7], "O125–H290": [2.41, 1.98, 1.76, 1.23, 0.97, 0.97, 0.97], "Hf174–H290": [1.94, 1.95, 1.96, 2.05, 2.57, 2.79, 2.8], "Hf268–H290": [2.0, 2.11, 2.2, 2.44, 3.0, 3.31, 3.31]}}, "r²SCAN": {"distance_along_it_angstrom": [0.0, 0.41, 0.97, 1.47, 1.89, 2.39, 2.81], "uncorrected_energy_eV": [0.0, 0.07, 0.96, 1.97, 1.69, 1.46, 1.42], "lengths_angstrom": {"Hf123–H290": [2.14, 2.2, 2.58, 2.92, 3.17, 3.48, 3.71], "O125–H290": [2.42, 2.28, 1.78, 1.22, 1.0, 0.97, 0.97], "Hf174–H290": [1.93, 1.94, 1.95, 2.06, 2.32, 2.66, 2.82], "Hf268–H290": [1.99, 2.02, 2.19, 2.45, 2.74, 3.11, 3.34]}}}, "hydrogen's_vibrations_in_r²SCAN": {"moving_atoms_with_all_others_held": ["H290"], "harmonic_modes_per_cm": {"start": [942, 1326, 1630], "top": ["1274i", 1051, 1530], "end": [665, 812, 3580]}, "zero_point_energy_to_add_eV": {"barrier": {"H": -0.082, "D": -0.058}, "reverse_barrier": {"H": -0.153, "D": -0.109}, "reaction_energy": {"H": 0.072, "D": 0.051}}}, "rates": {"about": "Estimates as (kT/h) exp(−barrier/kT), with any zero-point term above, and with no entropy or tunnelling. They are for atoms that already lie as at that end, so the supply of a reactant isn't in them. A barrier under 0.15 eV has none, nor has a path with no top between its ends, or an end that is held or that lies over a dip. The isotope ratio is from the harmonic partition functions of the modes above. An error of 0.1 eV is a factor of 18 at 125 °C, and of 6 at 400 °C.", "forward at 125 °C": {"log10_per_second": {"HSE06": -11.0, "HISS": -13.6, "r²SCAN": -11.2}, "spread_in_decades": 2.6, "rate_over_that_with_D_for_every_moving_H": 2.1}, "forward at 400 °C": {"log10_per_second": {"HSE06": -1.0, "HISS": -2.6, "r²SCAN": -1.1}, "spread_in_decades": 1.6, "rate_over_that_with_D_for_every_moving_H": 1.7}, "reverse at 125 °C": {"log10_per_second": {"HSE06": 7.4, "HISS": 6.0, "r²SCAN": 8.1}, "spread_in_decades": 2.1, "rate_over_that_with_D_for_every_moving_H": 4.2}, "reverse at 400 °C": {"log10_per_second": {"HSE06": 9.9, "HISS": 9.1, "r²SCAN": 10.3}, "spread_in_decades": 1.2, "rate_over_that_with_D_for_every_moving_H": 2.5}}, "electrons_in_HSE06": {"gap of Si, eV": 1.13, "start": {"iao_charges": {"H290": -0.24, "Hf174": 1.51, "Hf268": 1.46, "Hf123": 1.51, "O125": -0.77}}, "top": {"iao_charges": {"H290": 0.17, "Hf174": 1.32, "Hf268": 1.35, "Hf123": 1.42, "O125": -0.76}, "localised orbitals over the valence edge of Si": [{"eV": -0.65, "spin": "both", "filling": 1.0, "largest_shares": {"H290": 0.28, "Hf174": 0.14, "O125": 0.12, "Hf268": 0.1}}]}, "end": {"iao_charges": {"H290": 0.4, "Hf174": 1.28, "Hf268": 1.29, "Hf123": 1.34, "O125": -0.76}, "localised orbitals over the valence edge of Si": [{"eV": -0.09, "spin": "both", "filling": 1.0, "largest_shares": {"Hf174": 0.28, "Hf268": 0.21, "Hf123": 0.16, "O193": 0.06}}]}}, "ends_in_HSE06": {"start": [{"atom": "H290", "bonds_angstrom": {"Hf174": 1.937, "Hf268": 2.003, "Hf123": 2.138}, "bond_angles_degrees": [112.2, 114.8, 116.2]}, {"atom": "Hf174", "bonds_angstrom": {"H290": 1.937, "O273": 1.965, "O172": 2.061, "O125": 2.134, "O193": 2.218, "O244": 2.314, "O263": 2.392}}, {"atom": "Hf268", "bonds_angstrom": {"H290": 2.003, "O197": 2.044, "O212": 2.064, "O244": 2.085, "O281": 2.114, "O261": 2.118, "O149": 2.229}}, {"atom": "Hf123", "bonds_angstrom": {"O265": 2.005, "O261": 2.044, "O142": 2.121, "O193": 2.126, "H290": 2.138, "O218": 2.216, "O247": 2.286}}, {"atom": "O125", "bonds_angstrom": {"Hf182": 1.996, "Hf174": 2.134, "Hf253": 2.268}, "bond_angles_degrees": [97.3, 117.2, 119.2]}], "end": [{"atom": "H290", "bonds_angstrom": {"O125": 0.966}}, {"atom": "Hf174", "bonds_angstrom": {"O273": 2.006, "O172": 2.046, "O193": 2.111, "O244": 2.331, "O125": 2.406, "O263": 2.495}}, {"atom": "Hf268", "bonds_angstrom": {"O197": 2.076, "O281": 2.097, "O244": 2.108, "O212": 2.11, "O261": 2.128, "O149": 2.358}}, {"atom": "Hf123", "bonds_angstrom": {"O261": 2.023, "O265": 2.023, "O193": 2.154, "O142": 2.165, "O218": 2.279, "O247": 2.372}}, {"atom": "O125", "bonds_angstrom": {"H290": 0.966, "Hf182": 2.122, "Hf174": 2.406, "Hf253": 2.423}, "bond_angles_degrees": [93.1, 103.6, 108.7, 110.4, 117.7, 120.7]}]}, "near_atoms_in_HSE06_angstrom": {"start": {"H290": [0.12, -0.47, 1.0], "O125": [-0.39, 1.1, -0.75], "Hf174": [-1.31, 0.82, 1.15], "O197": [2.16, 0.49, -0.38], "Hf268": [1.91, 0.17, 1.63], "O265": [0.17, -2.49, -0.26], "O244": [0.69, 1.87, 1.63], "O273": [-2.86, 0.42, 0.0], "Hf123": [-0.31, -2.45, 1.69], "Hf253": [1.48, 2.38, -0.9], "Hf182": [-2.02, 1.75, -1.72], "O193": [-1.73, -1.0, 2.34], "O261": [1.32, -1.62, 2.59], "O263": [-2.08, 2.84, 0.13], "O252": [-0.77, -1.63, -3.07], "Hf216": [3.05, -0.75, -1.87], "O284": [2.93, -2.17, -0.32], "O195": [-0.13, 3.6, -1.39], "O163": [1.65, -1.19, -3.11], "O286": [-2.86, 0.04, -2.47], "O172": [-1.62, 2.01, 2.8], "O281": [2.05, 0.41, 3.72], "O164": [-1.5, 2.09, -3.59], "Hf122": [0.1, 3.15, 3.15], "O259": [1.51, 2.95, -3.05], "O279": [-4.3, 2.05, 2.04]}, "top, those over 0.1 Å from the start": {"H290": [0.0, 0.0, 0.0], "O125": [-0.34, 0.92, -0.74], "Hf174": [-1.38, 0.78, 1.3], "O263": [-2.06, 2.76, 0.19], "O195": [-0.17, 3.45, -1.34], "O172": [-1.61, 2.0, 2.92]}, "end, those over 0.1 Å from the start": {"H290": [-0.06, 0.04, -1.12], "O125": [-0.36, 0.94, -0.91], "Hf174": [-1.34, 0.71, 1.28], "Hf268": [1.77, 0.12, 1.64], "O244": [0.65, 1.91, 1.5], "O273": [-2.79, 0.34, -0.05], "Hf253": [1.57, 2.4, -0.82], "Hf182": [-2.15, 1.72, -1.75], "O193": [-1.85, -1.03, 2.37], "O195": [-0.06, 3.53, -1.31], "O172": [-1.59, 1.96, 2.88]}}, "other_routes_in_r²SCAN": ["Its top lies 0.56 eV over the given one's."], "run_times": ["r²SCAN relaxation in our DFT code (289 atoms): 156 s on 16 vCPUs (AMD EPYC).", "r²SCAN single point with a search for lower states in our DFT code (289 atoms): 184 s on 32 vCPUs (AMD EPYC).", "sketches of the reaction's routes from a model of springs: 4 s on 2 vCPUs (AMD EPYC).", "searches for saddles and their ends with a learned potential, and not DFT (289 atoms): 25 s on one shared H100.", "r²SCAN single point in our DFT code, 4 runs (289 atoms): 115 to 196 s each on 16 vCPUs (AMD EPYC 9755, Intel Xeon, Intel Xeon 6975P-C).", "r²SCAN relaxation of a reaction's end in our DFT code, 8 runs (289 atoms): 180 to 523 s each on 16 vCPUs (AMD EPYC, Intel Xeon).", "r²SCAN elastic band in our DFT code, 2 runs (289 atoms): 1,843 to 2,030 s each on 32 vCPUs (AMD EPYC 9755, Intel Xeon).", "r²SCAN relaxation of a reaction's end in our DFT code, 2 runs (289 atoms): 12 to 16 s each on one H100.", "r²SCAN elastic band in our DFT code (289 atoms): 66 s on one H100.", "r²SCAN single point with a search for lower states in our DFT code, 3 runs (289 atoms): 20 to 35 s each on one H100.", "HSE06 relaxation in our DFT code (289 atoms): 481 s on 32 vCPUs (AMD EPYC).", "HSE06 single point with a search for lower states in our DFT code, 4 runs (289 atoms): 74 to 88 s each on one H100.", "HSE06 relaxation of a reaction's end in our DFT code, 2 runs (289 atoms): 23 to 25 s each on one H100.", "HSE06 elastic band in our DFT code (289 atoms): 169 s on one H100.", "HISS single point with a search for lower states in our DFT code, 3 runs (289 atoms): 108 to 138 s each on one H100.", "HISS single point with a search for lower states in our DFT code (289 atoms): 100 s on one H200.", "r²SCAN displacements of hydrogen in our DFT code, 3 runs (289 atoms): 289 to 586 s each on 16 vCPUs (AMD EPYC, Intel Xeon)."]}